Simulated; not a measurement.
{"formula": "La2Rh3Bi2", "space_group": "I2_13", "property": "plasma frequency and Fermi velocity", "method": {"name": "r²SCAN", "program": "The DFT code and BoltzTraP2 26.3.1", "known_error": "In our tests on 28 metals, its plasma frequencies missed the measured ones by 13% in the median and were mostly too high, most of all in the magnets Fe and FeSn, at 1.7 and 2.6 times the measured."}, "notes": ["BoltzTraP2 interpolated the bands from 1956 irreducible k-points. The sums over the Fermi surface are at 300 K, without spin–orbit coupling. The plasma frequency is Drude's, unscreened. All electrons are taken to have one mean free path λ, which isn't calculated. Correlations that make electrons heavier are left out."], "structure": {"cell": {"a": 8.842}, "sites": [["La", "8a", 0.0105, 0.0105, 0.0105], ["Rh", "12b", 0.2213, 0, 0.25], ["Bi", "8a", 0.2929, 0.2929, 0.2929]], "relaxed_in": "r²SCAN", "starting_structure": "a calculated one from the Alexandria database"}, "values": {"plasma_frequency_eV": 1.45, "rms_fermi_velocity_1e5_m_per_s": 2.21, "resistivity_times_mean_free_path_1e-16_ohm_m2": 58.8}, "ground_state": {"method": "r²SCAN", "program": "dft", "energy_above_hull_meV_per_atom": 0, "magnetic_order": "none"}, "notes_on_the_results": {"notes": ["On their own k-mesh, these sums have 0.41 states per eV and atom at the Fermi level."]}, "run_times": {"this_property": ["r²SCAN single point with band energies (14 atoms, 5×5×5 k-mesh, bands at 18 k-points): 28 s on 4 vCPUs (AMD EPYC).", "r²SCAN single point with band energies, 11 runs (14 atoms, 5×5×5 k-mesh): from 20 s (bands at 45 k-points) to 2.0 min (bands at 978 k-points) on 16 vCPUs (AMD EPYC), summing to 11 min.", "BoltzTraP2, band interpolation and Boltzmann transport, 6 runs (14 atoms, 6 bands): from 4 s (18 irreducible k-points) to 50 s (1,956 irreducible k-points) on 4 vCPUs (AMD EPYC), summing to 75 s.", "Together these used 3.1 vCPU-hours."]}}